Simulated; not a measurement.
{"material": "amorphous Hf₇₂Sr₂₈ oxynitride with 29% N", "nominal_atomic_percent": {"Hf": 28.77, "N": 17.41, "O": 42.62, "Sr": 11.19}, "how_its_cells_were_made": "The learned potential PET-MAD-S 1.6 cooled 6 melts of about 103 atoms (starting temperature 4500 K) at 98 to 99 K/ps, with its pressure corrected to DFT's, to 45% of their starting temperature, and then to 300 K in a few ps. VASP, in r²SCAN+rVV10 without spin, then relaxed each glass's atoms and volume at 0 K. Springs kept the hot anions from pairing. So fast a quench leaves more disorder than a real glass has, and the composition may really crystallise or unmix.", "cell": "Number 1 of 6. One cell's values scatter about the glass's.", "atoms_in_the_cell": {"Hf": 30, "N": 18, "O": 44, "Sr": 11}, "structure": {"method": "A learned potential's quench, last relaxed in r²SCAN+rVV10 by our DFT code.", "cubic_cell_side_angstrom": 11.578, "positions_angstrom": {"Hf": [[2.9, 3.42, 7.32], [10.19, 0.53, 2.41], [4.15, 1.04, 2.05], [1.35, 1.27, 0.5], [10.92, 4.63, 9.29], [8.3, 9.67, 3.6], [6.33, 4.65, 5.51], [3.71, 10.43, 10.86], [1.1, 7.83, 10.6], [4.6, 7.19, 3.66], [7.38, 0.73, 1.06], [5.5, 9.7, 2.16], [9.56, 0.21, 5.6], [10.49, 7.17, 1.55], [6.26, 9.32, 5.83], [3.27, 11.36, 7.55], [0.59, 9.59, 7.72], [2.88, 4.45, 3.88], [2.04, 6.52, 1.86], [7.67, 6.8, 2.6], [9.91, 1.95, 10.96], [5.34, 4.66, 8.5], [8.43, 3.19, 7.77], [5.44, 3.81, 2.44], [11.29, 8.89, 4.18], [10.99, 10.57, 11.16], [11.47, 4.26, 1.23], [1.76, 9.79, 1.98], [3.45, 9.88, 4.71], [4.71, 6.82, 0.24]], "N": [[0.64, 8.14, 2.46], [4.03, 5.5, 1.85], [7.78, 10.66, 5.33], [0.06, 0.85, 10.56], [4.75, 11.16, 3.45], [3.57, 8.8, 2.6], [9.35, 0.01, 0.4], [10.17, 10.58, 3.87], [10.26, 4.0, 11.09], [5.74, 2.19, 1.25], [1.81, 9.77, 11.42], [9.48, 7.91, 3.37], [2.76, 6.99, 11.44], [3.74, 2.68, 3.26], [2.59, 1.51, 6.8], [4.34, 8.21, 5.46], [6.58, 8.48, 3.86], [0.44, 6.11, 0.56]], "O": [[4.48, 11.13, 9.17], [7.0, 8.42, 7.37], [6.85, 3.34, 8.95], [9.97, 2.55, 8.89], [10.51, 1.58, 4.34], [4.82, 10.79, 6.23], [8.32, 1.37, 2.63], [1.55, 3.19, 0.37], [6.55, 3.21, 4.08], [7.47, 5.94, 4.4], [7.03, 4.98, 1.9], [0.11, 11.06, 1.48], [5.28, 11.07, 0.64], [11.36, 6.54, 9.5], [1.29, 4.68, 2.72], [11.0, 2.15, 1.48], [3.28, 0.86, 11.5], [4.81, 8.71, 10.86], [2.19, 0.46, 2.26], [8.6, 6.98, 0.67], [7.44, 10.4, 1.96], [5.5, 5.74, 10.29], [5.9, 7.59, 1.72], [9.21, 5.13, 8.41], [11.04, 11.17, 6.75], [2.1, 4.29, 5.69], [11.54, 8.26, 6.1], [1.11, 3.82, 8.5], [2.32, 9.95, 6.45], [8.31, 4.18, 6.06], [6.39, 5.79, 7.24], [7.87, 2.0, 11.09], [1.79, 8.18, 8.67], [8.41, 1.55, 6.62], [10.79, 8.51, 11.57], [1.47, 10.17, 4.06], [10.83, 9.6, 9.25], [2.61, 6.57, 3.96], [5.0, 3.51, 6.67], [3.98, 3.2, 9.14], [1.7, 11.0, 8.69], [4.8, 5.24, 4.36], [10.02, 5.22, 2.31], [3.58, 5.59, 8.02]], "Sr": [[7.77, 4.59, 11.27], [9.24, 7.79, 9.9], [8.94, 3.56, 3.74], [5.99, 1.15, 5.2], [5.39, 1.68, 10.24], [2.11, 6.79, 6.41], [2.56, 4.64, 10.45], [1.44, 1.22, 4.5], [0.37, 1.37, 8.21], [8.65, 6.69, 6.41], [4.75, 7.85, 8.44]]}}, "density": {"method": "The volume that VASP's r²SCAN+rVV10 gave after the learned potential's quench.", "known_error": "It was 4% from the measured density (root mean square) in 45 oxide glasses and dense films.", "g_per_cm3": 7.78}, "thermal_conductivity": {"method": "Calculated by the harmonic theory of Allen and Feldman, in r²SCAN+rVV10 without spin, by our plane-wave PAW DFT code. That relaxed the cell's atoms again at its volume, to 0.003 eV/Å, and found its force constants by perturbation theory, at 500 eV and Γ. They were interpolated to 4×4×4 wavevectors, with the long-ranged forces of the Born charges. A mode's diffusivity sums its couplings to the others by the heat flux, and we gave that sum's delta function a Gaussian's standard deviation of 0.94 meV, which is four spacings of the lower half of the modes. The modes have Bose–Einstein statistics, and the structure is frozen at every temperature. Anharmonicity, the long free paths of sound waves, any electrons' heat and a film's interfaces are left out.", "known_error": "It usually reads low, and it failed its check on films. For about 55 bulk oxide glasses at room temperature, it gave a median 0.8 of the measured value, and 0.65 to 1.1 for eight in ten. About a quarter of those were measured as diffusivities, which we multiplied by our own heat capacities. For 19 oxide and nitride films the median was 0.8 too, but that range was 0.5 to 1.6, and it predicted the changes between one laboratory's films no better than assuming none. In–Zn and In–Ga–Zn oxides read 0.45 to 0.75, and no oxide of Hf or Zr could be checked. Other temperatures are nearly unchecked, and the cold values can be much lower still, as Si₃N₄'s was at 100 K.", "at_300_k_w_per_m_k": 0.652, "along_x_y_and_z_at_300_k_w_per_m_k": [0.646, 0.713, 0.598], "by_temperature_w_per_m_k": {"100 K": 0.365, "150 K": 0.473, "200 K": 0.553, "250 K": 0.611, "300 K": 0.652, "400 K": 0.704, "500 K": 0.733, "600 K": 0.75}}, "dielectric_response": {"method": "Perturbation theory in r²SCAN+rVV10 by our DFT code, on a shifted 2×2×2 mesh, with the ions' part from the harmonic modes at Γ. One soft mode can dominate that part in a cell.", "known_error": "These weren't themselves checked against measurements. In 356 oxide cells both constants were a median 2% above those of a method in VASP, whose static constant erred by about 25% against measured oxides. That one was 1.6 to 1.8 times too high for five of nine films with much La or Zr, and only 0.4 to 0.6 of the four highest measured constants, those of Nb₂O₅, SrTa₂O₆, LaLuO₃ and a bismuth borate.", "electronic_dielectric_constant": 4.48, "static_dielectric_constant": 18.3, "mean_born_charges_e": {"Hf": 4.49, "N": -3.01, "O": -2.48, "Sr": 2.6}}, "run_times": ["r²SCAN+rVV10 relaxation, perturbation theory with a field and Allen–Feldman sums in our DFT code (103 atoms): 1,008 s on 16 vCPUs (AMD EPYC)."]}